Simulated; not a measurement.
{"formula": "V6InAl", "space_group": "Pm-3", "property": "magnetic moments under pressure", "method": {"name": "r²SCAN, from cells of slightly less and more volume with the shape and atoms relaxed, at 0 K", "program": "dft", "known_error": "In our tests of r²SCAN on three strongly magnetic metals, the net moment's fall with pressure was within 12% of the measured one in two of them, but three times too small in YFe₂, and in 29 crystals whose d ln m/d ln V was 1 or more, another meta-GGA found no magnetic order in half, and typically differed by a factor of two in the rest."}, "notes": ["r²SCAN can give V, Cr or Mn moments that are too large, or that the real metal lacks, and may then make it far too soft. In one test, on ten metals in which a third or more of the atoms were of those elements and had at least 1 μB, three bulk moduli were 24 to 43% below the measured ones, and the rest within 18%.", "The remaining notes are on the crystal's structure and ground state.", "r²SCAN can give a metal moments that are too large, or that the real one lacks, and can choose the wrong order."], "caution": "The crystal's structure or ground state is in some doubt; see the notes after the results.", "structure": {"cell": {"a": 4.943}, "sites": [["V", "6f", 0.2577, 0, 0.5], ["In", "1a", 0, 0, 0], ["Al", "1b", 0.5, 0.5, 0.5]], "relaxed_in": "r²SCAN", "starting_structure": "a guess, made by putting other elements into another crystal's structure, and relaxing or resizing it with learned potentials"}, "values": {"log_moment_slope_with_log_volume": 2.52, "hydrostatic_bulk_modulus_GPa": 117}, "ground_state": {"method": "r²SCAN", "program": "dft", "energy_above_hull_meV_per_atom": 86, "magnetic_order": "antiferromagnetic"}, "notes_on_the_results": {"notes": ["With 2% less and more volume (steps of 0.02 in ln V), and the shape and atoms relaxed, in the same magnetic order, the pressure changes by +2.45 and −2.23 GPa, which is a bulk modulus of 117 GPa.", "The integral of the spin density's size, which is 1.28 μB per atom, changes by −5.12% when squeezed and by +4.94% when stretched, so d ln m/d ln V is 2.52.", "The remaining notes are on the crystal's structure and ground state.", "In its magnetic order, a distortion strains the crystal by up to 1.0% and shifts atoms by up to 0.05 Å, which is averaged out in the structure that is given."]}, "run_times": {"this_property": ["r²SCAN relaxation in a fixed cell, 5 runs (8 atoms, 686 k-points, spin-polarised): from 30 s (1 step) to 71 s (4 steps) on 16 vCPUs (Intel Xeon), summing to 4.2 min."]}}